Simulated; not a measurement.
{"formula": "NH4AlF4", "space_group": "P4_2/mbc", "property": "surface energy and band edges", "of": {"face": "(0 0 1)", "terminations": ["half a plane of H, with half a plane of N at 0.59 Å, half a plane of H at 1.18 Å and F at 1.97 Å beneath it as cut", "half a plane of H, with half a plane of N at 0.59 Å, half a plane of H at 1.18 Å and F at 1.97 Å beneath it as cut"]}, "method": {"name": "r²SCAN+rVV10 on a slab, with HSE06 for the band edges that are marked so", "program": "dft", "known_error": "In our tests on ten faces, ionisation energies were on average 0.4 eV off in HSE06 and 0.8 in r²SCAN, and up to 1.1 and 1.7 too low (MgO), and seven faces' affinities 0.3 and 0.4 eV off on average, and up to 0.9 and 1.2; the surface energy is untested."}, "notes": ["Layers, chains or molecules can stay where the learned potential left them, with forces under the limit, so the outer atoms' moves are unsure.", "The cut isn't flat, but goes round some atoms.", "The cut breaks only hydrogen bonds, 15.9 H···F (1.84 Å) per nm², for the two new faces together.", "The slab's two sides end in the same planes, but their atoms may lie differently, so its energy and stress are their means, and any pair of numbers has one for each.", "The slab is bare and stoichiometric. A learned potential (PET-OMat) chose its cut and starting positions, from which r²SCAN+rVV10 relaxed it, with its middle held. A reconstruction may have been missed.", "The remaining notes are on the crystal's structure and ground state.", "The gap in r²SCAN+rVV10 is typically 20 to 30% too narrow, by our tests."], "caution": "Some of these results are doubtful; see the notes after them.", "structure": {"cell": {"a": 5.016, "c": 12.609}, "sites": [["N", "4b", 0, 0, 0.25], ["H", "16i", 0.0013, 0.1684, 0.2033], ["Al", "4c", 0, 0.5, 0], ["F", "8f", 0, 0.5, 0.1407], ["F", "8h", 0.1958, 0.1962, 0]], "relaxed_in": "r²SCAN+rVV10", "starting_structure": "a measured one from the Crystallography Open Database", "slab": {"atoms": 80, "thickness_A": 25.2, "surface_cell": {"a": 5.02, "b": 5.02, "gamma": 90.0}}}, "values": {"mean_surface_energy_J_per_m2": 0.48, "cleavage_energy_meV_per_A2": 59.5, "ionisation_energy_eV": [6.41, 6.41], "electron_affinity_eV": [-1.49, -1.49], "ionisation_energy_hse06_eV": [7.48, 7.47], "electron_affinity_hse06_eV": [-1.98, -1.98], "mean_tensile_surface_stress_averaged_over_directions_N_per_m": -0.3, "outer_atoms_move_out_from_slab_middle_A": [{"H": {"least": -1.32, "greatest": -0.04}}, {"H": {"least": -1.4, "greatest": -0.04}}]}, "ground_state": {"method": "r²SCAN+rVV10", "program": "dft", "energy_above_hull_meV_per_atom": 0, "magnetic_order": "none"}, "notes_on_the_results": {"notes": ["Relaxing moves H atoms by up to 1.4 Å, so the values are of a face that has rearranged, and may no longer end as it was cut.", "The slab's lowest empty level lies 1.5 eV below the crystal's conduction band. It isn't counted as a state of the face, since it is bound by under 0.7 eV, if at all, and so probably spreads into the vacuum.", "The gap is wider than any in our tests, so the band edges may be off by more than in those."]}, "run_times": {"this_property": ["The learned potential PET-OMat, first guess at the structure, which DFT may not use (40 atoms): 13 s on 4 vCPUs (AMD EPYC).", "The learned potential PET-OMat, screening and relaxations of candidate slabs, 4 runs: from 5.8 min (at most 128 atoms, 1 face) to 24 min (at most 200 atoms, 8 faces) on 16 vCPUs (AMD EPYC), summing to 50 min.", "r²SCAN+rVV10 relaxation in a fixed cell, 6 runs (cell with vacuum): from 41 s (40 atoms, 16 k-points, 11 steps) to 89 s (120 atoms, 8 k-points, 11 steps) on 16 vCPUs (AMD EPYC), summing to 6.5 min.", "r²SCAN+rVV10 single point, 9 runs (cell with vacuum): from 7 s (40 atoms, 9 k-points) to 80 s (200 atoms, 8 k-points) on 16 vCPUs (AMD EPYC), summing to 4.3 min.", "r²SCAN+rVV10 single point, 3 runs (40 atoms): from 10 s (32 k-points) to 20 s (56 k-points) on 4 vCPUs (AMD EPYC), summing to 47 s.", "r²SCAN+rVV10 single point with band energies, 3 runs (cell with vacuum): from 63 s (80 atoms, 16 k-points, bands at 38 k-points) to 2.4 min (200 atoms, 8 k-points, bands at 18 k-points) on 16 vCPUs (AMD EPYC), summing to 5.5 min.", "r²SCAN+rVV10 single point with band energies, 2 runs (40 atoms, bands at 1 k-point): 8 s (16 k-points) and 8 s (32 k-points) on 4 vCPUs (AMD EPYC).", "HSE06 single point, 4 runs: from 10 s (40 atoms, 16 k-points) to 84 s (120 atoms, 3 k-points, cell with vacuum) on 16 vCPUs (AMD EPYC), summing to 3.1 min.", "Together these used 19 vCPU-hours.", "These runs were for 3 cuts of its faces together."]}}